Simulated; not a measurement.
{"formula": "Ba3Sr3Sb4As2", "space_group": "P-62m", "property": "band gap under pressure", "method": {"name": "r²SCAN+rVV10, from cells of slightly less and more volume with the shape and atoms relaxed, at 0 K", "program": "dft", "known_error": "In our tests of r²SCAN on nine mostly stiff crystals without moments, the gap's dE/d ln V was on average 1.0 eV from the measured one and its dE/dP 7 meV per GPa, though a soft crystal's error per GPa can be many times that."}, "notes": ["The remaining notes are on the crystal's structure and ground state.", "With spin–orbit coupling a gap in r²SCAN+rVV10 is usually too narrow, so it needn't be nearer the real one than the gap without."], "caution": "Some of these results are doubtful; see the notes after them.", "values": {"gap_slope_with_pressure_meV_per_GPa": -4.3, "gap_slope_with_log_volume_eV": 0.15, "least_direct_gap_slope_with_log_volume_eV": 0.5, "hydrostatic_bulk_modulus_GPa": 36.0}, "structure": {"cell": {"a": 8.854, "c": 6.619}, "sites": [["Ba", "3f", 0.298, 0, 0], ["Sr", "3g", 0.6628, 0, 0.5], ["Sb", "4h", "1/3", "2/3", 0.2247], ["As", "2e", 0, 0, 0.3119]], "relaxed_in": "r²SCAN+rVV10", "starting_structure": "a calculated one from the Open Quantum Materials Database"}, "ground_state": {"method": "r²SCAN+rVV10", "program": "dft", "energy_above_hull_meV_per_atom": 30, "band_gap_eV": 0.22, "band_gap_with_spin_orbit_eV": 0.09, "magnetic_order": "none"}, "notes_on_the_results": {"notes": ["With 1% less and more volume (steps of 0.01 in ln V), and the shape and atoms relaxed, the pressure changes by +0.37 and −0.35 GPa, which is a bulk modulus of 36.0 GPa. Each 1% of volume changes a by 0.33% and c by 0.35%.", "The r²SCAN+rVV10 gap changes by −1 meV when squeezed and by +2 meV when stretched, so dE/d ln V is 0.15 eV and dE/dP is −4.3 meV per GPa.", "The least direct gap changes by −4 meV when squeezed and by +5 meV when stretched, so its dE/d ln V is 0.50 eV and its dE/dP is −13.8 meV per GPa.", "A slope of under 1 eV in the volume is within the method's error, so even its sign is unsure.", "Spin–orbit coupling more than halves the gap in r²SCAN+rVV10, so these values, which leave it out, may be far off.", "The remaining notes are on the crystal's structure and ground state.", "In r²SCAN+rVV10, a gap as narrow as this crystal's is often half the real one, or less."]}, "run_times": {"this_property": ["r²SCAN+rVV10 relaxation in a fixed cell, 5 runs (12 atoms, 150 k-points): from 12 s (1 step) to 26 s (5 steps) on 16 vCPUs (AMD EPYC), summing to 94 s.", "r²SCAN+rVV10 single point with band energies, 3 runs (12 atoms, 80 k-points, bands at 35 k-points): 11 to 15 s each on 16 vCPUs (AMD EPYC), summing to 37 s.", "Together these used 35 vCPU-minutes."]}}